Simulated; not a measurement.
{"formula": "AgCuZnSiTe4", "space_group": "I-4", "property": "spin–orbit splittings at the band edges", "method": {"name": "r²SCAN with spin–orbit coupling", "program": "dft", "known_error": "In our tests on 11 semiconductors with no atom heavier than tellurium, r²SCAN's split-off energies were typically 5% under the measured ones (in Carrier and Wei, arXiv:cond-mat/0403409), while its gaps are usually too narrow, and its spin splittings have had only one test against measurement (Sakano et al., arXiv:1205.3005)."}, "notes": ["The bands, and so the gap, were made self-consistent with spin–orbit coupling, with no atom moved.", "The remaining notes are on the crystal's structure and ground state.", "The ground state's two gaps alone don't show whether spin–orbit coupling has inverted the bands.", "r²SCAN+rVV10 puts Cu's and Ag's filled d levels too high, so such a compound's gap is typically 0.6 to 1.1 eV too narrow, and can close.", "With spin–orbit coupling a gap in r²SCAN+rVV10 is usually too narrow, unless the bands are inverted, so it needn't be nearer the real one than the gap without."], "caution": "Some of these results are doubtful; see the notes after them.", "structure": {"cell": {"a": 6.038, "c": 12.174}, "sites": [["Ag", "2a", 0, 0, 0], ["Cu", "2b", 0, 0, 0.5], ["Zn", "2c", 0, 0.5, 0.25], ["Si", "2d", 0, 0.5, 0.75], ["Te", "8g", 0.228, 0.2461, 0.6266]], "relaxed_in": "r²SCAN+rVV10", "starting_structure": "a calculated one from the Open Quantum Materials Database"}, "values": {"r²SCAN_gap_without_the_coupling_eV": 0.48, "r²SCAN_gap_with_the_coupling_eV": 0.31, "valence_top_at": "Γ", "conduction_bottom_at": "Γ", "valence_split_off_energy_eV": 0.57, "valence_spin_splitting_meV": 1, "valence_spin_splitting_coefficient_α_eV_Å": 0.24, "conduction_spin_splitting_meV": 0, "conduction_spin_splitting_coefficient_α_eV_Å": 0.12}, "ground_state": {"method": "r²SCAN+rVV10", "program": "dft", "energy_above_hull_meV_per_atom": 26, "magnetic_order": "none"}, "notes_on_the_results": {"notes": ["In so narrow a gap the coupling may have inverted the bands, which this calculation doesn't check.", "r²SCAN's gap with the coupling, 0.31 eV, is well under HSE06's with spin–orbit coupling, 0.75, which can make the spin splittings many times too large.", "Without the coupling, the valence edge at Γ has three levels within 290 meV. With it, the second pair of levels there lies 135 meV lower than the first, and the third 693 meV lower. That fits one threefold level which the crystal field has split, with a split-off energy of 570 meV, though the levels' orbitals weren't examined.", "Without the coupling, the conduction edge isn't a threefold level that lies clear of the other bands, so it gets no split-off energy.", "Spins at the valence edge: the band's two branches lie 1.3 meV apart. The edge lies 0.003 Å⁻¹ from Γ, where time reversal makes them meet, and under 1 meV higher than the band there. Near Γ they part by 2αk, with a linear coefficient α of 0.24 eV Å across [0 0 1] and next to nothing along it. The two branches carry next to no spin.", "Spins at the conduction edge: the band's two branches lie within 1 meV of each other. Near Γ they part by 2αk, with a linear coefficient α of 0.12 eV Å across [0 0 1] and next to nothing along it. The spins turn the opposite way to k as k goes round the point, in Dresselhaus's pattern. Their component along any one axis makes up at most 50% of their squared length, with each direction of k weighted by its splitting squared."]}, "run_times": {"this_property": ["r²SCAN single point, 2 runs (8 atoms): 8 s (4×4×4 k-mesh) and 15 s (200 k-points) on 4 vCPUs (AMD EPYC).", "r²SCAN single point with band energies, 2 runs (8 atoms, 5×5×5 k-mesh): 11 s (bands at 3 k-points) and 31 s (bands at 97 k-points) on 4 vCPUs (AMD EPYC).", "r²SCAN+SOC single point with band energies (8 atoms, 75 k-points, with a search for the band edges): 1.9 min on 16 vCPUs (AMD EPYC).", "Together these used 34 vCPU-minutes."]}}